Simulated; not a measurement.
{"formula": "Bi2Se3", "space_group": "C2/m", "property": "point defect", "of": {"defect": "N on Se's site", "site": ["Se", "4i", 0.1705, 0, 0.1391]}, "method": {"name": "HSE06 supercell at one k-point, with the atoms held where r²SCAN+rVV10 left them after a search in PBEsol, and corrected for its size", "program": "VASP 6.6.1, with our DFT code for the band gap and the permittivities, and pydefect 0.10.1 for the correction", "known_error": "Only two deep acceptors' levels were checked, which were 0.06 and 0.13 eV deeper than measured."}, "notes": ["Charges from +1 to −1 were calculated, in a supercell of 50 atoms whose images lie 9.6 Å apart. There, at one mean-value k-point, away from Γ, VASP relaxed nine defect structures with PBEsol, and then, with r²SCAN+rVV10, the best at each charge that the defect held. A relaxation stops, often at its first step in the second functional, once it is predicted to gain under 4 meV more in the first or 8 meV in the second, and that gain is counted. One that runs out of steps may have up to 50 meV left. The size correction (after Kumagai and Oba) uses a static permittivity of 14 to 81 by axis. Of three sites it is on the one that is lowest at a charge of −1, by 0.20 and 0.68 eV in PBEsol. Its other charges were started only there, and on another site its levels may differ.", "Only the nearest neighbours are listed, so longer bonds may be left out.", "The remaining notes are on the crystal's structure and ground state.", "The ground state's two gaps alone don't show whether spin–orbit coupling has inverted the bands.", "Without spin–orbit coupling, the gap in r²SCAN+rVV10 of a compound of Pb, Bi or Po can be far wider than the real one, as it is in PbTe and Bi₂Te₃.", "With spin–orbit coupling a gap in r²SCAN+rVV10 is usually too narrow, unless the bands are inverted, so it needn't be nearer the real one than the gap without."], "values": {"host_band_gap_eV": 0.84}, "structure": {"cell": {"a": 14.923, "b": 4.044, "c": 9.557, "beta": 93.8}, "sites": [["Bi", "4i", 0.0217, 0, 0.2916], ["Bi", "4i", 0.2331, 0, 0.6989], ["Se", "4i", 0.1705, 0, 0.1391], ["Se", "4i", 0.3597, 0, 0.5049], ["Se", "4i", 0.4323, 0, 0.1439]], "relaxed_in": "r²SCAN+rVV10", "starting_structure": "a calculated one from the Materials Cloud three-dimensional crystals database, as copied in the data set Massive Atomic Diversity"}, "ground_state": {"method": "r²SCAN+rVV10", "program": "our DFT code", "energy_above_hull_meV_per_atom": 62, "magnetic_order": "none"}, "notes_on_the_results": {"notes": ["VASP then ran HSE06 on three of the defect's structures and on the perfect cell, with the atoms held. Those are the states that were stable in r²SCAN or might become so, and the hybrid hasn't tested any other charge. The valence-band top is the perfect cell's highest level, moved by r²SCAN's step from its k-point to the true top, and the gap of 0.8 eV is HSE06's by our DFT code. These values leave out spin–orbit coupling, which narrows the ground state's gap by 0.23 eV.", "As the Fermi level rises through the gap, the defect's charge goes from +1 to −1. (+1/−1) lies 0.60 eV above the valence-band top and 0.24 eV below the conduction-band bottom. It takes more than one electron at once (negative U), and there the charge 0 lies 0.24 eV higher by a hydrogen-like estimate.", "Counting from the valence-band top, the study from r²SCAN+rVV10's energies, in the same gap, has (+1/−1) at 0.50 eV.", "At a charge of −1, it has 3 Bi at 2.23 Å, where Se had 3 Bi at 2.74 to 2.87 Å, and lies 0.6 Å off the site. At a charge of +1, it has 3 Bi at 2.19 to 2.23 Å, where Se had 3 Bi at 2.74 to 2.87 Å, and lies 0.6 Å off the site, and one Se atom has moved 0.9 Å towards the defect's site.", "The remaining notes are on the crystal's structure and ground state.", "The crystal lies 62 meV per atom above another structure of this formula, a measured one (COD 9011965) in space group R-3m."]}, "run_times": {"this_property": ["Our DFT code, r²SCAN single point, 2 runs (10 atoms): 9 s (40 k-points) and 14 s (144 k-points) on 4 vCPUs (AMD EPYC).", "Our DFT code, r²SCAN single point with band energies (10 atoms, 96 k-points, bands at 140 k-points): 14 s on 16 vCPUs (AMD EPYC).", "Our DFT code, r²SCAN single point with band energies, 5 runs (10 atoms): from 15 s (81 k-points, bands at 4 k-points) to 21 s (96 k-points, bands at 39 k-points) on 4 vCPUs (AMD EPYC), summing to 87 s.", "Our DFT code, HSE06 single point with band energies (10 atoms, 60 k-points, bands at 6 k-points): 3.0 min on 16 vCPUs (AMD EPYC).", "Our DFT code, r²SCAN DFPT Γ-point phonons, permittivity and Born charges with their ground state (10 atoms, 144 k-points, further k-points of its own for the field's response): 2.1 min on 16 vCPUs (AMD EPYC).", "pydefect, finite-size charge corrections, 10 runs: 2 to 3 s each on 4 vCPUs, summing to 26 s.", "Its runs, timed or not, include those on the perfect crystal, and the semilocal search for the defect's structures."]}}